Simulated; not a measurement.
{"formula": "Mn3IrN", "space_group": "Pm-3m", "property": "surface energy and work function", "of": {"face": "(1 1 1)", "terminations": ["N, with Mn3Ir at 1.11 Å beneath it as cut", "Mn3Ir, with N at 1.11 Å beneath it as cut"]}, "method": {"name": "r²SCAN on a slab", "program": "dft", "known_error": "In our r²SCAN tests on four faces of Fe and Ni, work functions were 0.25 to 1.0 eV too low, and Fe's mean surface energy matched measurement; other magnets' are untested."}, "notes": ["The slab was started in the crystal's magnetic order, and no other was tried at the face.", "The surface stress is rough: in our test on one face of a metal, it went from 0.8 to 1.9 N/m with the mesh and the thickness.", "The moments are sizes, for each element's outermost atoms, however deep those lie. Each is within a sphere whose radius is about 0.4 of its atom's shortest bond, so a change in that bond at the face changes the value by that alone.", "The slab's two sides differ, so its energy and stress are their means, and any pair of numbers is in the order of the terminations.", "The slab is bare and stoichiometric. A learned potential (PET-OMat) chose its cut and starting positions, from which r²SCAN relaxed it, with its middle held. A reconstruction may have been missed, and no other thickness was tried.", "The values leave out spin–orbit coupling.", "The remaining notes are on the crystal's structure and ground state.", "r²SCAN can give a metal moments that are too large, or that the real one lacks, and can choose the wrong order.", "r²SCAN's large moments on Mn made several metals' volumes over 5% too large in our tests."], "caution": "The crystal's structure or ground state is in some doubt; see the notes after the results.", "structure": {"cell": {"a": 3.93}, "sites": [["Mn", "3c", 0, 0.5, 0.5], ["Ir", "1a", 0, 0, 0], ["N", "1b", 0.5, 0.5, 0.5]], "relaxed_in": "r²SCAN", "starting_structure": "a measured one from the Crystallography Open Database", "slab": {"atoms": 50, "thickness_A": 11.3, "surface_cell": {"a": 5.59, "b": 9.57, "gamma": 90.0}}}, "values": {"mean_surface_energy_J_per_m2": 1.99, "work_function_eV": [5.34, 4.52], "mean_tensile_surface_stress_averaged_over_directions_N_per_m": 1.4, "outer_atoms_move_out_from_slab_middle_A": [{"N": -0.14}, {"Mn": 0.01, "Ir": -0.16}], "moment_within_spheres_of_topmost_atoms_μB": [{"Mn": 3.02}, {"Mn": 3.53}], "their_moment_within_spheres_in_the_crystal_μB": [{"Mn": 3.09}, {"Mn": 3.09}]}, "ground_state": {"method": "r²SCAN", "program": "dft", "energy_above_hull_meV_per_atom": 2, "magnetic_order": "antiferromagnetic"}, "notes_on_the_results": {"notes": ["The cut breaks 22.4 Mn–Ir (2.71 to 2.84 Å), 22.4 Mn–Mn (2.72 to 2.82 Å) and 11.2 Mn–N (1.94 to 1.98 Å) bonds per nm², for the two new faces together.", "Another cut of this face gives 2.05 J/m², as the mean of its two sides.", "The remaining notes are on the crystal's structure and ground state.", "In its magnetic order, a distortion strains the crystal by up to 1.2% and shifts atoms by up to 0.05 Å, which is averaged out in the structure that is given."]}, "run_times": {"this_property": ["The learned potential PET-OMat, first guess at the structure, which DFT may not use (10 atoms): 12 s on 4 vCPUs (AMD EPYC).", "The learned potential PET-OMat, screening and relaxations of candidate slabs, 3 runs (at most 96 atoms): from 49 s (1 face) to 2.0 min (7 faces) on 16 vCPUs (AMD EPYC), summing to 3.7 min.", "r²SCAN relaxation in a fixed cell, 4 runs (spin-polarised, cell with vacuum): from 37 s (20 atoms, 100 k-points, 6 steps) to 4.6 min (50 atoms, 28 k-points, 7 steps) on 16 vCPUs (AMD EPYC), summing to 14 min.", "r²SCAN single point, 7 runs (spin-polarised): from 17 s (10 atoms, 1,764 k-points) to 4.5 min (50 atoms, 60 k-points, cell with vacuum) on 16 vCPUs (AMD EPYC), summing to 15 min.", "Together these used 8.7 vCPU-hours.", "These runs were for 4 cuts of its faces together."]}}